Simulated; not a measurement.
{"formula": "CuCd2GaS4", "space_group": "Cm", "property": "second-order optical susceptibility", "method": {"name": "r²SCAN perturbation theory to third order, for the electrons at low frequency with the ions held", "program": "The DFT code, with our own scripts for the figures over directions", "known_error": "The error of these figures isn't known, since our tests against measurement counted no such run."}, "notes": ["The response has local fields but no excitons, and keeps r²SCAN's own gap, which is about 0.3 eV on its k-mesh, though a mesh can miss the band edges.", "Copper's filled 3d levels lie too high in r²SCAN, which often makes the gap far too narrow, so the electrons' response may be several times too large.", "The remaining notes are on the crystal's structure and ground state.", "r²SCAN puts Cu's and Ag's filled d levels too high, so such a compound's gap is typically 0.6 to 1.1 eV too narrow, and can close."], "caution": "Some of these results are doubtful; see the notes after them.", "values": {"powder_d_pm_per_V": null, "largest_d_with_pump_and_harmonic_polarised_alike_pm_per_V": null}, "structure": {"cell": {"a": 14.671, "b": 3.923, "c": 6.804, "beta": 116.66}, "sites": [["Cu", "2a", 0, 0, 0], ["Cd", "2a", 0.2404, 0, 0.8885], ["Cd", "2a", 0.744, 0, 0.4193], ["Ga", "2a", 0.4957, 0, 0.4688], ["S", "2a", 0.045, 0, 0.6993], ["S", "2a", 0.3212, 0, 0.3088], ["S", "2a", 0.5526, 0, 0.2066], ["S", "2a", 0.8247, 0, 0.8229]], "relaxed_in": "r²SCAN", "starting_structure": "a calculated one from the Alexandria database"}, "ground_state": {"method": "r²SCAN", "program": "dft", "energy_above_hull_meV_per_atom": 74, "magnetic_order": "none"}, "notes_on_the_results": {"notes": ["This run failed a check, so its figures are only in these notes, as calculated, and aren't given as values. In r²SCAN the gap is only 0.28 eV, under our limit of 0.3 eV, below which a response of third order may be far off. In r²SCAN the least direct gap is only 0.28 eV, under our limit of 0.7 eV, below which a response of third order depends strongly on the gap, and may not be converged.", "d = χ⁽²⁾/2 in pm/V, with x along a, y along b and z normal to both: d₃₃ = −74.2, d₃₂ = −74.0, d₁₁ = +73.9, d₁₃ = +66.9, d₁₂ = −63.8, d₃₁ = +38.5, and symmetry gives the rest.", "Kurtz and Perry's root mean square over orientations, as for a powder, is 89.2 pm/V. With the pump and its harmonic polarised alike, d reaches 126 pm/V, at θ = 58° from z and φ = 0° from x.", "The electrons' refractive index at low frequency is 2.668 for light polarised at θ = 84° from z and φ = 0° from x; 2.717 at θ = 6° from z and φ = 180° from x; 2.759 along b (x lies along a, and z is normal to a and b). Miller's ratio, the powder's d over the cube of the mean susceptibility of 6.37, is 0.345 pm/V. The run bounds its own numerical error at 0.12 pm/V in an entry of d."]}, "run_times": {"this_property": ["r²SCAN DFPT Raman tensors and χ⁽²⁾ with their ground state (8 atoms, 48 k-points, 384-point k-mesh for the density and further k-points of its own for the field's response): 14 min on 16 vCPUs (AMD EPYC)."]}}